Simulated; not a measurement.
{"formula": "InMoO4", "space_group": "Cmmm", "property": "surface energy and band edges", "of": {"face": "(0 1 0)", "termination": "O, with InMoO2 at 1.24 Å beneath it as cut"}, "method": {"name": "r²SCAN+U (U = 2.7 eV on Mo) on a slab, with HSE06 for the band edges that are marked so", "program": "dft", "known_error": "Magnets with a gap are untested, and on ten faces of other crystals ionisation energies were on average 0.8 eV too low in r²SCAN and 0.4 eV off in HSE06, and up to 1.7 and 1.1 too low. No slab in those tests had a U."}, "notes": ["Those differ slightly, which adds to the error of any difference between the runs, and can by itself fail a check.", "The slab was started in the crystal's magnetic order, and no other was tried at the face.", "The band edges are the crystal's own, and leave out the face's states in the gap.", "The moments are sizes, for each element's outermost atoms, however deep those lie. Each is within a sphere whose radius is about 0.4 of its atom's shortest bond, so a change in that bond at the face changes the value by that alone.", "The cut breaks 9.4 In–O (2.15 Å) bonds per nm², for the two new faces together.", "The slab is bare and stoichiometric. A learned potential (PET-OMat) chose its cut and starting positions, from which r²SCAN+U relaxed it, with its middle held. A reconstruction may have been missed.", "The remaining notes are on the crystal's structure and ground state.", "The gap in r²SCAN+U may be too narrow, but a U on Mo or W can also open a gap in a crystal that is really a metal.", "r²SCAN+U can choose the wrong magnetic order, or give one to a crystal that really has none.", "A U can give moments to a compound with one d electron that really has none, as it does the metal SrVO₃, and VO₂, whose ions really pair."], "caution": "Some of these results are doubtful; see the notes after them.", "values": {"surface_energy_J_per_m2": 0.7, "ionisation_energy_eV": 6.32, "electron_affinity_eV": 4.74, "ionisation_energy_hse06_eV": 6.45, "electron_affinity_hse06_eV": 4.5, "gap_at_face_eV": 0.79, "filled_surface_states_above_valence_top_eV": 0.67, "empty_surface_states_below_conduction_bottom_eV": 0.12, "tensile_surface_stress_averaged_over_directions_N_per_m": 1.6, "outer_atoms_move_out_from_slab_middle_A": {"O": {"least": -0.05, "greatest": 0.2}}, "moment_within_spheres_of_topmost_atoms_μB": {"Mo": 0.52}, "their_moment_within_spheres_in_the_crystal_μB": {"Mo": 0.56}}, "structure": {"cell": {"a": 6.645, "b": 6.781, "c": 3.209}, "sites": [["In", "2a", 0, 0, 0], ["Mo", "2c", 0.5, 0, 0.5], ["O", "4h", 0.2156, 0, 0.5], ["O", "4i", 0, 0.3165, 0]], "relaxed_in": "r²SCAN+U (U = 2.7 eV on Mo)", "starting_structure": "a calculated one from the Alexandria database", "slab": {"atoms": 72, "thickness_A": 20.3, "surface_cell": {"a": 6.42, "b": 6.65, "gamma": 90.0}}}, "ground_state": {"method": "r²SCAN+U", "program": "dft", "energy_above_hull_meV_per_atom": 8, "magnetic_order": "ferromagnetic", "kind_of_order_is_decided_in_this_method": false}, "notes_on_the_results": {"notes": ["Relaxing doubles the face's cell.", "In HSE06 the crystal and the slab may have their open shells in different states, so its band edges are less sure.", "The surface stress isn't converged with thickness: a thinner slab gives 1.9 N/m.", "In the slab's middle, the orbitals that have a U started from the crystal's own filling. Near its faces they went on from a thinner slab's, which had started from that too. The free atoms were slightly shaken. Some or all of the outer Mo ions ended in another filling than the crystal's. The outer ions' other fillings weren't searched, and one may lie lower.", "The remaining notes are on the crystal's structure and ground state.", "The magnetic order is undecided, since the lowest states are too close to rank with confidence.", "The gap depends on the order: in r²SCAN+U and on the same k-points, another state, with opposed spins and no net moment, has a gap that is 0.22 eV wider.", "A U works against bonds between atoms of Mo or W, and favours moments in their place: in our tests with r²SCAN, it removed the pairs of MoO₂'s measured structure, and took the real La₂Mo₂O₇ from 9 to 67 meV per atom above the hull. Here such atoms have moments and lie near enough to bond, so those moments, the structure and any gap may be false, and the crystal may seem more stable than it is."]}, "run_times": {"this_property": ["The learned potential PET-OMat, first guess at the structure, which DFT may not use (6 atoms): 7 s on 4 vCPUs (AMD EPYC).", "The learned potential PET-OMat, screening and relaxations of candidate slabs, 4 runs (at most 96 atoms): from 43 s (1 face) to 4.1 min (13 faces) on 16 vCPUs, summing to 7.6 min.", "r²SCAN+U relaxation in a fixed cell, 11 runs (spin-polarised): from 14 s (6 atoms, 200 k-points, 5 steps) to 5.9 min (72 atoms, 16 k-points, cell with vacuum, 11 steps) on 16 vCPUs (AMD EPYC), summing to 15 min.", "r²SCAN+U single point, 6 runs (spin-polarised): from 7 s (6 atoms, 168 k-points) to 23 s (12 atoms, 96 k-points) on 4 vCPUs (AMD EPYC), summing to 90 s.", "r²SCAN+U single point, 11 runs (spin-polarised): from 14 s (24 atoms, 9 k-points, cell with vacuum) to 5.1 min (96 atoms, 8 k-points, cell with vacuum) on 16 vCPUs (AMD EPYC), summing to 16 min.", "r²SCAN+U single point (96 atoms, 54 k-points, spin-polarised, cell with vacuum): 11 min on 32 vCPUs (AMD EPYC).", "r²SCAN+U single point with band energies, 3 runs (spin-polarised, cell with vacuum): from 1.8 min (36 atoms, 20 k-points, bands at 38 k-points) to 3.9 min (72 atoms, 25 k-points, bands at 20 k-points) on 16 vCPUs (AMD EPYC), summing to 8.4 min.", "r²SCAN+U single point with band energies (6 atoms, 147 k-points, bands at 1 k-point, spin-polarised): 6 s on 4 vCPUs (AMD EPYC).", "HSE06 single point with band energies (6 atoms, 147 k-points, bands at 4 k-points, spin-polarised): 16 s on 16 vCPUs (AMD EPYC).", "PBEsol+U single point, 2 runs (6 atoms, 45 k-points, spin-polarised): 3 to 5 s each on 4 vCPUs.", "PBEsol+U search for the lowest filling of the orbitals (6 atoms, 45 k-points, spin-polarised, light settings): 4 s on 4 vCPUs (Intel Xeon 6975P-C).", "HSE06 single point with band energies (6 atoms, 147 k-points, bands at 4 k-points, spin-polarised): 60 s on 16 vCPUs (AMD EPYC).", "HSE06 single point, 3 runs (spin-polarised, cell with vacuum): from 9.1 min (24 atoms, 9 k-points) to 42 min (48 atoms, 9 k-points) on 16 vCPUs (AMD EPYC), summing to 91 min.", "Together these used 43 vCPU-hours.", "These runs were for 4 cuts of its faces together."]}}